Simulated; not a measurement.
{"material": "amorphous SiO₂/largely crystalline HfO₂ with an oxide layer of 50% Ga and 50% Lu", "family": "dipole layers between amorphous silica and largely crystalline hafnia", "design": {"dopant": "Ga", "codopant": "Lu", "share": 50}, "added_cations_1e14_per_cm2": {"Ga": 3.63, "Lu": 3.63}, "method": "Learned potentials made this structure. NEP89 quenched the two films, and PET-MAD relaxed them, and then, with every mass set to 25 u, melted the middle of the stack at 5000 K, held it at 3200 K for 4.5 ps, cooled it to 1400 K in 9 ps and then to 100 K, and relaxed it. r²SCAN at 500 eV (PAW, Γ point, dipole correction) then relaxed it for up to 12 steps, towards 0.12 eV/Å. Atoms tagged 0 stayed where the potentials put them, and those tagged 2 moved as one body. The undoped stacks' and crystalline oxides' values were calculated beforehand in the DFT code, with the same PAW files. A threshold shift is the vacuum step of a blank, which is the same stack with a layer of HfO₂, less this stack's.", "check_against_measurements": "This method missed its check: for six elements, differences between mean shifts were 0.32 V off, where 0.25 was allowed and predicting no change gives 0.44. That supports a large change's direction, and not its size. The other quantities are unchecked. No measured shift was compared for Ga. No measured shift was compared for Lu.", "limits": "There is no silicon channel, gate metal or fixed charge, and the layer was put at the interface by hand. The potentials have no explicit long-range electrostatics. PET-MAD's energies favour large dipoles more than r²SCAN's do, so it probably exaggerates differences between layers. The slab's free faces can set its gap. The melt's height is fixed by an assumed volume for each oxide, which the added thickness mostly repeats.", "note": "This is one small glass. Its step scatters from glass to glass by 0.6 to 1.2 V, depending on the layer, so only the mean of many is a prediction. A state's shares are as the DFT code divides it among the atoms, and another division would give other shares.", "zero_of_the_shifts": "The blank only adds HfO₂ to HfO₂, which should shift nothing, yet its vacuum step lies 0.26 ± 0.05 V from that of the stack with no layer, for an unknown cause. So the zero of these shifts is unsure by about that much, and those from the blank were mostly more negative than the measured ones.", "threshold_shift_of_all_cells_V": {"mean": 0.022, "standard_error": 0.071, "cells": 127, "mean_from_the_stack_with_no_layer": 0.288}, "r2SCAN": {"vacuum_step_hafnia_less_silica_eV": -2.39, "slab_gap_eV": 3.821, "highest_filled_state_shares": {"O": 0.95, "Si": 0.03, "Hf": 0.01, "Lu": 0.01, "Ga": 0.01}, "lowest_empty_state_shares": {"O": 0.58, "Si": 0.01, "Hf": 0.14, "Lu": 0.04, "Ga": 0.24}, "threshold_shift_V": 0.797, "largest_force_left_eV_per_angstrom": 0.114, "dopants": {"Ga": {"effective_coordination_number": 4.19, "oxygen_bond_angstrom": 1.882, "share_of_its_oxygens_on_Si": 0.18, "share_of_its_oxygens_on_Hf": 0.82}, "Lu": {"effective_coordination_number": 5.03, "oxygen_bond_angstrom": 2.196, "share_of_its_oxygens_on_Si": 0.4, "share_of_its_oxygens_on_Hf": 0.65}}, "Si_O_Si_bridges": 42, "oxygens_on_one_Si": 12, "O_O_bonds": 0}, "structure_from_the_learned_potentials": {"cell_angstrom": [10.5, 10.5, 29.0], "elements": "O O O Si O Si O Si O O O Si Si O Si O Si O O Si O O O Si Si O O O Si Si O Si O Si O Si O Si O Si O O Si O Si O O O O Si O O O O O O O O O O Si O Si O Si O O O O O Si O O O O O Hf O Hf Hf Hf Hf O O O O Hf O O Hf O O Hf O O Hf O O Hf O O O Hf O O O O Hf O Hf Hf O O O Hf O Hf O Hf O Hf O O Hf O O O O O O O O O O Hf Hf O Hf O Hf O O Hf O O Lu O Lu O Ga O O O Ga Lu O O Ga O Lu O Ga O O", "tags": "00010110010111000001011011011100011010101001101101001010110000110101000111112111221121212222221222112111212122122211121211122221211211212212211211111111111111111111", "positions_angstrom": [[5.747, 2.725, 7.73], [1.735, 3.892, 5.761], [0.318, 4.396, 7.908], [6.472, 2.844, 9.184], [6.294, 5.914, 7.59], [4.898, 3.48, 11.735], [1.406, 3.864, 10.29], [0.259, 4.372, 6.28], [9.318, 0.576, 5.499], [7.339, 5.128, 11.922], [5.131, 6.697, 5.494], [1.172, 8.813, 12.115], [0.51, 4.924, 9.443], [3.413, 2.844, 11.763], [8.843, 1.992, 6.16], [10.344, 5.91, 5.877], [7.461, 5.685, 8.692], [9.013, 8.357, 6.139], [1.593, 8.544, 7.863], [9.696, 7.445, 13.622], [6.5, 4.325, 5.539], [5.939, 2.701, 12.715], [1.904, 10.191, 12.52], [5.953, 2.95, 6.141], [1.588, 7.948, 9.396], [6.398, 7.751, 12.166], [3.918, 0.04, 8.726], [9.608, 5.077, 10.274], [8.936, 4.992, 11.767], [4.229, 8.947, 9.066], [9.634, 3.344, 5.67], [9.035, 6.769, 6.341], [1.346, 0.962, 8.532], [1.884, 3.411, 11.795], [4.749, 5.023, 12.205], [6.416, 5.857, 5.96], [0.694, 8.677, 10.549], [2.049, 9.017, 6.381], [7.159, 1.483, 9.808], [10.226, 0.905, 8.563], [7.18, 6.782, 9.863], [4.352, 7.884, 7.833], [3.193, 3.701, 6.489], [1.243, 6.376, 9.339], [6.785, 8.157, 10.642], [0.735, 9.336, 5.523], [3.068, 8.287, 9.974], [5.576, 8.925, 9.899], [9.304, 1.963, 7.729], [8.175, 0.459, 10.625], [8.743, 6.346, 7.914], [9.842, 10.011, 7.836], [1.066, 2.107, 12.315], [4.4, 3.028, 5.576], [10.204, 8.869, 12.966], [3.531, 5.275, 6.97], [5.342, 3.341, 10.189], [1.715, 4.588, 12.852], [7.236, 1.981, 5.824], [2.794, 10.474, 6.488], [9.833, 9.723, 6.236], [7.792, 6.409, 5.386], [1.55, 1.017, 13.386], [0.252, 0.654, 14.39], [3.943, 6.858, 6.596], [9.658, 0.834, 10.072], [7.516, 4.09, 9.009], [9.518, 6.334, 12.492], [2.828, 7.73, 5.783], [3.059, 2.506, 7.611], [2.815, 0.906, 7.841], [8.378, 8.02, 14.42], [2.072, 7.744, 19.74], [2.12, 2.794, 19.914], [8.93, 4.576, 16.701], [7.721, 2.706, 17.811], [0.433, 5.582, 23.184], [2.579, 10.289, 16.58], [5.756, 9.156, 17.707], [9.13, 9.292, 18.227], [2.184, 8.247, 22.079], [7.432, 5.583, 23.184], [8.134, 0.777, 12.242], [10.07, 7.372, 17.69], [7.433, 6.835, 21.6], [7.239, 10.267, 18.567], [9.182, 8.246, 22.082], [5.72, 2.328, 19.921], [7.43, 4.111, 21.796], [5.679, 2.995, 22.086], [0.431, 9.362, 21.796], [9.18, 4.435, 23.611], [7.433, 0.331, 23.19], [7.43, 1.584, 21.608], [7.164, 5.258, 14.871], [0.432, 0.33, 23.19], [5.687, 9.684, 23.611], [2.182, 4.433, 23.613], [2.569, 9.332, 18.419], [2.527, 4.536, 16.04], [7.435, 9.364, 21.793], [0.081, 6.762, 14.813], [7.41, 3.457, 15.879], [0.633, 9.636, 17.93], [5.677, 1.627, 23.562], [2.146, 0.295, 19.718], [2.18, 6.875, 23.551], [2.08, 3.761, 17.895], [5.682, 6.878, 23.554], [3.931, 5.583, 23.182], [6.108, 6.048, 13.175], [3.928, 4.11, 21.794], [9.18, 9.682, 23.614], [9.184, 1.625, 23.562], [0.163, 6.59, 19.4], [8.831, 5.509, 19.502], [4.119, 6.625, 19.455], [2.179, 1.623, 23.564], [7.282, 6.761, 19.517], [5.679, 4.437, 23.608], [0.708, 0.515, 16.423], [7.976, 2.005, 14.661], [0.652, 2.064, 17.699], [2.18, 2.992, 22.089], [0.432, 6.834, 21.598], [3.932, 6.835, 21.598], [2.184, 9.681, 23.609], [4.392, 6.074, 14.599], [9.184, 6.876, 23.556], [9.156, 8.053, 19.961], [9.266, 2.812, 19.94], [0.432, 1.583, 21.607], [0.46, 4.783, 18.533], [5.366, 3.208, 15.831], [9.18, 2.995, 22.088], [3.851, 1.6, 19.509], [3.929, 1.584, 21.606], [5.685, 8.247, 22.08], [5.798, 5.577, 19.148], [3.934, 0.33, 23.189], [3.936, 9.363, 21.795], [9.464, 0.393, 19.45], [7.615, 1.542, 19.447], [0.432, 4.11, 21.796], [2.67, 1.452, 14.46], [8.772, 6.597, 16.131], [3.081, 5.151, 18.813], [2.117, 6.066, 14.113], [7.916, 9.354, 10.555], [0.554, 1.402, 19.668], [4.057, 7.896, 17.851], [5.61, 10.143, 16.076], [4.417, 10.361, 18.677], [4.281, 4.611, 15.607], [8.754, 10.319, 14.226], [3.552, 2.329, 17.658], [9.188, 3.549, 12.443], [7.745, 2.522, 12.843], [9.274, 10.18, 16.335], [4.171, 1.188, 15.895], [1.937, 7.567, 12.725], [9.213, 3.98, 18.458], [7.428, 7.775, 17.66], [5.725, 8.092, 19.959]]}, "structure_after_r2SCAN": {"cell_angstrom": [10.5, 10.5, 29.0], "elements": "O O O Si O Si O Si O O O Si Si O Si O Si O O Si O O O Si Si O O O Si Si O Si O Si O Si O Si O Si O O Si O Si O O O O Si O O O O O O O O O O Si O Si O Si O O O O O Si O O O O O Hf O Hf Hf Hf Hf O O O O Hf O O Hf O O Hf O O Hf O O Hf O O O Hf O O O O Hf O Hf Hf O O O Hf O Hf O Hf O Hf O O Hf O O O O O O O O O O Hf Hf O Hf O Hf O O Hf O O Lu O Lu O Ga O O O Ga Lu O O Ga O Lu O Ga O O", "tags": "00010110010111000001011011011100011010101001101101001010110000110101000111112111221121212222221222112111212122122211121211122221211211212212211211111111111111111111", "positions_angstrom": [[5.747, 2.725, 7.73], [1.735, 3.892, 5.761], [0.318, 4.396, 7.908], [6.453, 2.864, 9.17], [6.294, 5.914, 7.59], [4.872, 3.574, 11.692], [1.504, 3.967, 10.199], [0.259, 4.372, 6.28], [9.318, 0.576, 5.499], [7.325, 5.192, 11.87], [5.131, 6.697, 5.494], [1.148, 9.002, 12.055], [0.512, 4.972, 9.41], [3.392, 2.944, 11.808], [8.843, 1.992, 6.16], [10.344, 5.91, 5.877], [7.461, 5.685, 8.692], [9.013, 8.357, 6.139], [1.593, 8.544, 7.863], [9.656, 7.584, 13.486], [6.5, 4.325, 5.539], [5.918, 2.824, 12.685], [1.839, 10.412, 12.421], [5.953, 2.95, 6.141], [1.583, 7.995, 9.394], [6.401, 7.849, 12.115], [3.918, 0.04, 8.726], [9.614, 5.042, 10.258], [8.93, 5.085, 11.738], [4.226, 8.952, 9.051], [9.634, 3.344, 5.67], [9.035, 6.769, 6.341], [1.346, 0.962, 8.532], [1.889, 3.568, 11.725], [4.727, 5.132, 12.097], [6.416, 5.857, 5.96], [0.698, 8.801, 10.499], [2.049, 9.017, 6.381], [7.133, 1.498, 9.76], [10.226, 0.905, 8.563], [7.197, 6.816, 9.843], [4.352, 7.884, 7.833], [3.193, 3.701, 6.489], [1.178, 6.446, 9.346], [6.802, 8.208, 10.584], [0.735, 9.336, 5.523], [3.075, 8.284, 9.971], [5.591, 8.96, 9.852], [9.304, 1.963, 7.729], [8.158, 0.509, 10.578], [8.743, 6.346, 7.914], [9.842, 10.011, 7.836], [0.98, 2.317, 12.203], [4.4, 3.028, 5.576], [10.164, 9.02, 12.874], [3.531, 5.275, 6.97], [5.31, 3.366, 10.159], [1.678, 4.782, 12.731], [7.236, 1.981, 5.824], [2.794, 10.474, 6.488], [9.833, 9.723, 6.236], [7.792, 6.409, 5.386], [1.4, 1.218, 13.273], [0.087, 0.819, 14.21], [3.943, 6.858, 6.596], [9.656, 0.872, 10.071], [7.516, 4.09, 9.009], [9.478, 6.508, 12.328], [2.828, 7.73, 5.783], [3.059, 2.506, 7.611], [2.815, 0.906, 7.841], [8.324, 8.121, 14.284], [2.012, 7.876, 19.537], [2.054, 2.917, 19.702], [8.91, 4.661, 16.516], [7.606, 2.843, 17.64], [0.361, 5.701, 22.962], [2.531, 10.386, 16.377], [5.701, 9.283, 17.485], [9.081, 9.438, 18.02], [2.112, 8.366, 21.857], [7.36, 5.702, 22.962], [8.078, 0.895, 12.172], [10.037, 7.512, 17.488], [7.361, 6.954, 21.378], [7.172, 10.407, 18.339], [9.11, 8.365, 21.86], [5.647, 2.458, 19.714], [7.358, 4.23, 21.574], [5.607, 3.114, 21.864], [0.359, 9.48, 21.574], [9.108, 4.554, 23.389], [7.361, 0.45, 22.968], [7.358, 1.704, 21.386], [7.1, 5.395, 14.789], [0.36, 0.449, 22.968], [5.614, 9.802, 23.389], [2.11, 4.552, 23.392], [2.504, 9.465, 18.21], [2.478, 4.726, 15.886], [7.363, 9.483, 21.571], [0.028, 6.88, 14.669], [7.339, 3.564, 15.741], [0.578, 9.794, 17.733], [5.605, 1.746, 23.34], [2.095, 0.419, 19.519], [2.108, 6.994, 23.33], [2.005, 3.896, 17.696], [5.61, 6.997, 23.332], [3.859, 5.702, 22.96], [6.072, 6.15, 13.082], [3.856, 4.229, 21.572], [9.108, 9.801, 23.392], [9.111, 1.744, 23.34], [0.107, 6.726, 19.188], [8.757, 5.641, 19.294], [4.053, 6.75, 19.23], [2.107, 1.742, 23.343], [7.219, 6.898, 19.293], [5.607, 4.556, 23.386], [0.671, 0.662, 16.206], [7.895, 2.086, 14.584], [0.584, 2.192, 17.496], [2.108, 3.112, 21.867], [0.36, 6.953, 21.377], [3.86, 6.954, 21.377], [2.112, 9.8, 23.387], [4.384, 6.228, 14.502], [9.112, 6.995, 23.334], [9.087, 8.178, 19.747], [9.188, 2.939, 19.734], [0.36, 1.702, 21.385], [0.398, 4.911, 18.36], [5.292, 3.313, 15.663], [9.108, 3.114, 21.866], [3.79, 1.728, 19.287], [3.857, 1.703, 21.385], [5.613, 8.366, 21.858], [5.736, 5.739, 18.843], [3.862, 0.449, 22.967], [3.864, 9.482, 21.574], [9.399, 0.526, 19.254], [7.54, 1.664, 19.243], [0.36, 4.229, 21.575], [2.428, 1.665, 14.447], [8.699, 6.691, 15.968], [3.008, 5.262, 18.653], [2.096, 6.238, 14.021], [7.934, 9.402, 10.52], [0.499, 1.516, 19.45], [3.994, 8.031, 17.646], [5.545, 10.228, 15.833], [4.362, 10.507, 18.433], [4.242, 4.74, 15.468], [8.62, 10.41, 14.115], [3.466, 2.46, 17.445], [9.179, 3.707, 12.546], [7.726, 2.647, 12.776], [9.226, 10.334, 16.174], [4.097, 1.298, 15.704], [1.955, 7.81, 12.711], [9.158, 4.108, 18.274], [7.384, 7.916, 17.445], [5.657, 8.217, 19.746]]}, "run_times": ["melt and quench of 2 cells with the learned potential PET-MAD, 64 runs (164 atoms): 2,019 to 6,539 s each on 4 vCPUs (AMD EPYC, Intel Xeon).", "r²SCAN relaxation, 128 runs (164 atoms): 152 to 1,283 s each on 16 vCPUs (AMD EPYC, Intel Xeon).", "HSE06 single point, 3 runs (164 atoms): 629 to 732 s each on 16 vCPUs (AMD EPYC)."]}